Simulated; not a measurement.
{"formula": "Al", "space_group": "Fm-3m", "property": "the elastic constants, and the bulk, shear and Young's moduli, in a hybrid", "method": {"name": "small strains in a hybrid, starting from the crystal as relaxed in r²SCAN0", "program": "dft", "run_in": "r²SCAN0", "as_run": ["The DFT code strained the relaxed crystal in r²SCAN0. Its stresses are corrected for a coarse k-mesh by runs of r²SCAN. r²SCAN has next to no gap there, so that correction is rough. With unscreened exchange a metal's shear constants may be further off."], "in_general": "The crystal is strained slightly along each independent direction, in the hybrid that relaxed it and its own magnetic order. Each cell's atoms are relaxed on a coarse k-mesh, and r²SCAN's change of stress on a fine one corrects for that, except in a magnetic or correlated insulator, or where a strain nearly closes r²SCAN's gap. The moduli are Hill's means at 0 K. The DFT code relaxes the crystal and each strained cell's atoms, and gives the stresses. Our own scripts combine them and fit the constants."}, "caution": "Some of these results are doubtful; see the notes after them.", "values": {"bulk_modulus_in_GPa": 95, "shear_modulus_in_GPa": 47, "Young's_modulus_in_GPa": 122}, "structure": {"cell": {"a": 3.984}, "sites": [["Al", "4a", 0, 0, 0]], "relaxed_in": "r²SCAN0", "starting_structure": "a measured one from the Crystallography Open Database"}, "notes_on_the_results": {"notes": ["The DFT code strained the relaxed crystal in r²SCAN0. Its stresses are corrected for a coarse k-mesh by runs of r²SCAN. r²SCAN has next to no gap there, so that correction is rough. With unscreened exchange a metal's shear constants may be further off.", "Elastic constants in GPa (atoms relaxed under strains of about 2%): C₁₁ = 162, C₁₂ = 61.9, C₄₄ = 45.5.", "A polycrystal, by Hill's mean: bulk modulus 95.4 GPa, shear modulus 47.3 GPa, Young's modulus 122 GPa, Poisson's ratio 0.29.", "With 4,096 k-points on the coarse mesh in place of 2,744, the bulk and shear moduli are 96.5 and 49.2 GPa, and single strains' stiffnesses move by up to 8%.", "Held at the hybrid's lattice and not its own, and with its atoms relaxed, r²SCAN gives a bulk modulus of 96.2 GPa and a shear modulus of 44.8 GPa."], "on_the_method": {"caveats": ["With 4,096 k-points on the coarse mesh in place of 2,744, the bulk and shear moduli are 96.5 and 49.2 GPa, and single strains' stiffnesses move by up to 8%."]}}, "run_times": {"this_calculation": ["r²SCAN relaxation in a fixed cell for the elastic constants (1 atom, 29×29×29 k-mesh, 1 step): 2 s on 4 vCPUs (AMD EPYC).", "r²SCAN relaxation in a fixed cell for the elastic constants, 2 runs (1 atom, 29×29×29 k-mesh, 1 step): 3 to 4 s each on 16 vCPUs (AMD EPYC).", "r²SCAN0 relaxation in a fixed cell for the elastic constants, 2 runs (1 atom, 14×14×14 k-mesh, 1 step): 44 to 45 s each on 16 vCPUs.", "r²SCAN single point for the elastic constants, 6 runs (1 atom): from 1 s (14×14×14 k-mesh) to 6 s (29×29×29 k-mesh) on 4 vCPUs, summing to 23 s.", "r²SCAN0 single point for the elastic constants, 2 runs (1 atom, 16×16×16 k-mesh): 19 to 23 s each on 16 vCPUs (AMD EPYC).", "Together these used 38 vCPU-minutes."]}}